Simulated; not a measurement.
{"formula": "Lu4Hf3O12", "space_group": "P-1", "property": "point defect", "of": {"defect": "O vacancy", "site": ["O", "2i", 0.1721, 0.4267, 0.5736]}, "method": {"name": "r²SCAN supercell at one k-point, searched from several starting structures in PBEsol, corrected for its size, and set against HSE06's band edges", "program": "VASP 6.6.1, with our DFT code for the band edges and the permittivity, and pydefect 0.10.1 for the correction", "known_error": "Seven anion vacancies' levels were 0.6 eV from measured ones on average; formation energies were 0.5 eV off for Schottky and Frenkel pairs, nearly all in halides, and a like calculation of neutral oxygen vacancies was 0.8 eV off."}, "notes": ["The remaining notes are on the crystal's structure and ground state.", "The gap in r²SCAN is typically 20 to 30% too narrow, by our tests.", "With spin–orbit coupling a gap in r²SCAN is usually too narrow, so it needn't be nearer the real one than the gap without."], "caution": "Some of these results are doubtful; see the notes after them.", "structure": {"cell": {"a": 6.237, "b": 6.259, "c": 6.438, "alpha": 99.86, "beta": 98.75, "gamma": 99.48}, "sites": [["Lu", "2i", 0.3063, 0.1349, 0.6112], ["Lu", "2i", 0.3882, 0.6986, 0.8662], ["Hf", "1a", 0, 0, 0], ["Hf", "2i", 0.1509, 0.6039, 0.3291], ["O", "2i", 0.0284, 0.6771, 0.8864], ["O", "2i", 0.0822, 0.9185, 0.3075], ["O", "2i", 0.1721, 0.4267, 0.5736], ["O", "2i", 0.3157, 0.0699, 0.941], ["O", "2i", 0.4142, 0.5812, 0.1787], ["O", "2i", 0.4149, 0.8116, 0.5681]], "relaxed_in": "r²SCAN", "starting_structure": "a guess, made by putting other elements into another crystal's structure, and relaxing or resizing it with learned potentials"}, "values": {"host_band_gap_eV": 6.2, "stable_charges": [2, 1, 0], "further_charges_may_be_stable": true, "transition_levels": [{"charges": "+2/+1", "above_valence_band_eV": 3.8, "below_conduction_band_eV": 2.4}, {"charges": "+1/0", "above_valence_band_eV": 4.14, "below_conduction_band_eV": 2.06}], "formation_energy_with_fermi_level_at_valence_band_top_eV": {"+2": -6.9, "+1": -3.1, "0": 1.04}, "formation_energy_with_fermi_level_in_mid_gap_eV": -0.7, "growth_for_these_energies": {"favours_the_defect": "most", "chemical_potentials_from_elements_at_0_K_eV": {"O": -5.75}, "in_equilibrium_with": ["solid Lu₂O₃ from the Materials Project", "solid Hf₆O (structure by analogy)"]}, "opposite_growth": {"chemical_potentials_from_elements_at_0_K_eV": {"O": -1.1}, "in_equilibrium_with": ["O₂ gas at 1000 K and 1 bar"], "adds_to_formation_energy_eV": 4.65}, "unpaired_electrons": {"+2": 0, "+1": 1, "0": 0}, "capture_of_a_carrier": {"charge_before": 1, "captures": "hole", "zero_phonon_line_eV": 3.8, "relaxation_energy_eV": 1.3, "mean_phonon_energy_meV": 47, "huang_rhys_factor": 27.8, "classical_barrier_to_nonradiative_capture_eV": 1.19, "emission_peak_if_radiative_eV": 2.49, "emission_width_at_300_K_eV": 0.69}}, "ground_state": {"method": "r²SCAN", "program": "our DFT code", "energy_above_hull_meV_per_atom": 0, "magnetic_order": "none"}, "notes_on_the_results": {"notes": ["Charges from +2 to −4 were calculated, in a supercell of 76 atoms whose images lie 9.5 Å apart. There, at one mean-value k-point, away from Γ, VASP relaxed 20 defect structures with PBEsol, and then, with r²SCAN, the best at each charge that the defect held. A relaxation stops, often at its first step in the second functional, once it is predicted to gain under 4 meV more in the first or 8 meV in the second, and that gain is counted. One that runs out of steps may have up to 50 meV left. The size correction (after Kumagai and Oba) uses a static permittivity of 16.2 to 19.9 by axis. Of three sites it is on the one that is lowest at a charge of +2, by 0.26 and 0.45 eV in PBEsol. Its other charges were started only there, and on another site its levels may differ. Of the six sites that O has, only three were calculated.", "Aligned by the mean electrostatic potential, HSE06's valence-band top lies 0.82 eV below r²SCAN's, and its conduction-band bottom 0.32 eV above r²SCAN's, whose gap is 5.06 eV with the supercell's settings. These values leave out spin–orbit coupling, which narrows the ground state's gap by 0.15 eV. Unless it is said below, a deep level stays put while those edges move, so its depth changes by that edge's shift.", "At a charge of +2, its 2 nearest Hf (at first 2.08 to 2.19 Å away) move by 0.1 to 0.5 Å outwards, and its 2 nearest Lu (at first 2.17 to 2.37 Å away) move about 0.1 Å outwards. At a charge of +1, with one unpaired electron and 62% of the atoms' spin on two Hf and two Lu, its 2 nearest Hf (at first 2.08 to 2.19 Å away) move by up to 0.4 Å outwards, and its 2 nearest Lu (at first 2.17 to 2.37 Å away) move by under 0.05 Å on average. At a charge of 0, its 2 nearest Hf (at first 2.08 to 2.19 Å away) move by under 0.05 Å on average, and its 2 nearest Lu (at first 2.17 to 2.37 Å away) move by under 0.05 Å on average. At a charge of −2, its 2 nearest Hf (at first 2.08 to 2.19 Å away) move about 0.1 Å inwards, and its 2 nearest Lu (at first 2.17 to 2.37 Å away) move about 0.1 Å inwards. At a charge of −3, with one unpaired electron and 37% of the atoms' spin on one Hf, its 2 nearest Hf (at first 2.08 to 2.19 Å away) move by up to 0.3 Å inwards, and its 2 nearest Lu (at first 2.17 to 2.37 Å away) move about 0.1 Å inwards.", "At a charge of +1 the defect can capture a hole from the valence-band top, which frees 3.80 eV. The atoms then move, by 3.7 amu^½ Å in mass-weighted distance, and give 1.30 eV to phonons, so the emission peaks at 2.49 eV. Of that relaxation, 0.36 eV is the correction for the cell's size, mostly for the ions' polarisation beyond it. The motion and its forces are only those within the cell. By the forces that set off that motion, the phonons' mean energy is 47 meV, and so the Huang–Rhys factor is 28. That makes the band 0.58 eV wide at half its height in the cold, and 0.69 eV at 300 K. The two states' parabolas cross 1.2 eV up, which is the classical barrier to capture without light. Any error in HSE06's gap passes into these energies. Stiff modes rule the phonons' mean energy, so the Huang–Rhys factor is a lower bound. In our tests in GaN, this method's emission peaks were 0.15 to 0.9 eV too low.", "At a charge of −3 or −4 the defect has more electrons than its kind usually holds. The extra electrons may be trapped on the host's atoms beside it, and no run shows whether they would be lower if trapped far away.", "At a charge of −2, but for the move of the conduction-band bottom to HSE06's, electrons are bound hardly more deeply than in the perfect crystal, if at all, and may lie on the host. So that charge isn't counted. A charge more negative than −2 would be unusual for this defect, and isn't counted. Whether a charge more negative than 0 is stable isn't known, since that turns on an energy that this method can't give.", "These numbers aren't settled, and are only for information. With the Fermi level at the valence-band top, the formation energy came out at 6.35 eV at a charge of −1, 11.64 eV at −2, 17.17 eV at −3 and 22.91 eV at −4. Counted from the valence-band top, the runs put the level (0/−2) at 5.30 eV, the level (−2/−3) at 5.53 eV and the level (−3/−4) at 5.74 eV.", "O₂ is taken as no richer than at 1000 K and 1 bar, and all else is at 0 K. With the Fermi level less than 3.45 eV above the valence-band top its energy is below zero, so it would form until it had pushed the Fermi level back.", "HSE06 often makes so wide a gap too narrow, by a few tenths of an eV or, in the widest, by over 2 eV, so levels may lie further from one edge or both than is given, and one just inside the true gap may be missed. The edges' error also passes into the formation energies of charged states, and of those with a shallow or localised carrier."]}, "run_times": {"this_property": ["Our DFT code, r²SCAN single point (19 atoms, 48 k-points): 23 s on 4 vCPUs (AMD EPYC).", "Our DFT code, HSE06 single point with band energies (19 atoms, 3×3×3 k-mesh, bands at 6 k-points): 2.7 min on 16 vCPUs (AMD EPYC).", "Our DFT code, r²SCAN single point with band energies (19 atoms, 100 k-points, bands at 4 k-points): 15 s on 16 vCPUs (AMD EPYC).", "Our DFT code, r²SCAN DFPT Γ-point phonons, permittivity and Born charges with their ground state (19 atoms, 48 k-points, further k-points of its own for the field's response): 81 s on 16 vCPUs (AMD EPYC).", "pydefect, finite-size charge corrections, 26 runs: 2 to 4 s each on 4 vCPUs (AMD EPYC), summing to 68 s.", "Its runs, timed or not, include those on the perfect crystal, and any on an element, but not those behind its hull of competing phases."]}}